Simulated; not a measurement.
{"formula": "Mg2CuIn", "space_group": "P6_3/mmc", "property": "optical response and colour of a metal", "method": {"name": "r²SCAN", "program": "dft", "known_error": "In our tests on 21 metals, its reflectance near 633 nm missed the measured one by 4 percentage points in the median, but by 19 to 28 in copper, TiN and AuAl₂, and in an earlier test by 38 in VN."}, "notes": ["The spectrum is that of independent particles, without local fields or spin–orbit coupling. The free electrons' damping isn't calculated, but taken as 0.1 eV. The transitions between bands are smeared by 0.1 eV, and their lifetimes, which would smooth peaks and dips, are left out.", "A reflectance is a flat surface's at normal incidence, and the colour is that of its mirror reflection in daylight. They and ε are means over polarisations. The film is free-standing and has that mean ε, and the sunlight is AM1.5G. The sphere is far smaller than the wavelength, and a value for a range is a mean over photon energy.", "r²SCAN puts the filled d bands of Cu too high, so any transitions from them begin too low, in a true metal by some tenths of an eV.", "The lowest plasmon is taken as the first energy at which ε₁ rises through zero with an ε₂ under 2, or under 5 if that zero is sharp. The strongest peak of energy loss can lie far higher. Over 8 eV ε₁ often grazes zero, so the plasmon can be many eV wide, and another zero could have counted. Its energy hasn't been tested against measurement."], "values": {"unscreened_plasma_energy_of_free_electrons_eV": 5.55, "least_unscreened_plasma_energy_over_polarisations_eV": 4.31, "polarisation_of_plasmon_and_onset": "across c", "lowest_plasmon_eV": 12.18, "interband_onset_eV": null, "reflectance_percent": {"450 nm": 77, "550 nm": 75, "633 nm": 69, "650 nm": 69}, "permittivity_at_633_nm": {"ε1": -8.3, "ε2": 44}, "interband_ε2": {"0.5 eV": 17, "0.75 eV": 14, "1 eV": 20, "1.25 eV": 39, "1.5 eV": 42, "2 eV": 43, "3 eV": 11, "5 eV": 2.9}, "plasmonic_quality_−ε1/ε2_at_633_nm": 0.19, "colour_CIELAB": {"L*": 89, "a*": -3, "b*": -3, "C*": 4}, "sunlight_absorbed_by_an_opaque_piece_percent": 31, "daylight_through_a_10_nm_film_percent": 9, "width_of_hyperbolic_range_eV": 0.07, "absorption_of_a_small_sphere_in_water_um2_per_um3": {"400 to 700 nm": 7.4, "700 to 1350 nm": 3.3}, "mean_interband_ε2_from_800_to_2500_nm": 25}, "structure": {"cell": {"a": 4.565, "c": 8.483}, "sites": [["Mg", "4f", "1/3", "2/3", 0.5774], ["Cu", "2c", "1/3", "2/3", 0.25], ["In", "2b", 0, 0, 0.25]], "relaxed_in": "r²SCAN", "starting_structure": "a calculated one from the Alexandria database"}, "ground_state": {"method": "r²SCAN", "program": "dft", "energy_above_hull_meV_per_atom": 42, "magnetic_order": "none"}, "notes_on_the_results": {"notes": ["The free electrons' plasma energy is 5.55 eV (6.1 across c and 4.3 along c). The plasmon is given for light polarised across c, where the crystal conducts best. That polarisation's ε₁ first rises through zero at 1.02 eV, but with an ε₂ of 22 that is too damped to count as a plasmon. The lowest zero that is sharp, or has little loss, is the plasmon at 12.18 eV.", "Up to 8 eV, the mean ε₂ of the transitions between bands has a local peak of 51 at 1.7 eV. For light polarised across c, the ε₂ of the transitions between bands is already over 1 at 0.3 eV, the lowest energy that is looked at, so no onset is given. A clear window, in which it stays under 1 just above the plasmon, is looked for only where the plasmon lies under 5 eV.", "The absorption of a small sphere of it in water has no strong, clear peak between 0.5 and 5 eV, but rises to 144 μm² per μm³ by 5 eV. The sphere's plasmon needs ε₁ near −3.5 and a small ε₂.", "From 0.76 eV to 0.83 eV the crystal is hyperbolic: ε₁ is negative for one polarisation and positive for another, and in both larger in size than ε₂. The loss matters least at 0.80 eV, where ε is −27 + 23i across c and 19 + 16i along c. Its lower end is set by the positive ε₁, and just beyond it ε is 14 + 14i along c. Its upper end is set by the negative ε₁, and just beyond it ε is −21 + 22i across c."]}, "run_times": {"this_property": ["r²SCAN single point with independent-particle optics (8 atoms, 500 k-points, 98 bands, k·p interpolation between the k-points): 51 s on 4 vCPUs (AMD EPYC)."]}}